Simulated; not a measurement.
{"formula": "Ca3In2Si3O12", "space_group": "Ia-3d", "property": "point defect", "of": {"defect": "La on Ca's site"}, "method": {"name": "HSE06 supercell at one k-point, with the atoms held where r²SCAN left them after a search in PBEsol, and corrected for its size", "program": "VASP 6.6.1, with our DFT code for the band gap and the permittivities, and pydefect 0.10.1 for the correction"}, "notes": ["Charges from +1 to −1 were calculated, in a supercell of 80 atoms whose images lie 10.7 Å apart. There, at one mean-value k-point, away from Γ, VASP relaxed eleven defect structures with PBEsol, and then, with r²SCAN, the best at each charge that the defect held. A relaxation stops, often at its first step in the second functional, once it is predicted to gain under 4 meV more in the first or 8 meV in the second, and that gain is counted. One that runs out of steps may have up to 50 meV left. The size correction (after Kumagai and Oba) uses a static permittivity of 9.6.", "This La has its usual valence at a charge of +1, so at −1 the last electrons may be trapped on the host's atoms beside it. Only the nearest neighbours are listed, so longer bonds may be left out.", "The remaining notes are on the crystal's structure and ground state.", "The gap in r²SCAN is typically 20 to 30% too narrow, by our tests."], "caution": "Some of these results are doubtful; see the notes after them.", "structure": {"cell": {"a": 12.331}, "sites": [["Ca", "24c", 0.125, 0, 0.25], ["In", "16a", 0, 0, 0], ["Si", "24d", 0.375, 0, 0.25], ["O", "96h", 0.0404, 0.0528, 0.6611]], "relaxed_in": "r²SCAN", "starting_structure": "a calculated one from the Materials Project"}, "values": {"host_band_gap_eV": 5.66, "stable_charges": null, "transition_levels": [{"charges": "+1/-1", "above_valence_band_eV": null, "below_conduction_band_eV": null}]}, "ground_state": {"method": "r²SCAN", "program": "our DFT code", "energy_above_hull_meV_per_atom": 0, "magnetic_order": "none"}, "notes_on_the_results": {"notes": ["VASP then ran HSE06 on three of the defect's structures and on the perfect cell, with the atoms held. Those are the states that were stable in r²SCAN or might become so, with any other spin that lay lowest in PBEsol but that neither of the two could hold, and the hybrid hasn't tested any other charge. The valence-band top is the perfect cell's highest level, moved by r²SCAN's step from its k-point to the true top, and the gap of 5.7 eV is HSE06's by our DFT code.", "As the Fermi level rises through the gap, the defect's charge seems to go from +1 to −1. (+1/−1) isn't settled: at a charge of 0, the study in r²SCAN, with self-interaction taken out, traps its electron, and the hybrid binds it less than that study does, and by under 0.6 eV if at all, on a structure from that study. Whatever that state's energy, the charges +1 and −1 cross 5.49 eV above the valence-band top and 0.18 eV below the conduction-band bottom, so the donor level is at least that deep. The charge of −1 may not be stable at all, since the state at a charge of 0 may lie lower.", "Counting from the valence-band top, the study from r²SCAN's energies, in the same gap, has (+1/0) at 5.10 eV. That study's energy at a charge of 0 isn't plain r²SCAN's, whose self-interaction tends to spread a carrier. The trapped electron's energy is taken from its orbital, as calculated in the same structure without that carrier. Not all of that study's levels are settled.", "At a charge of +1, it has 8 O at 2.45 to 2.53 Å, where Ca had 8 O at 2.41 to 2.52 Å. At a charge of −1, it has 8 O at 2.39 to 2.68 Å, where Ca had 8 O at 2.41 to 2.52 Å.", "With self-interaction taken out, the study in r²SCAN traps an electron 0.56 eV from the conduction-band bottom, at a charge of 0. Methods can differ by half an eV or more on such a carrier, even on one structure.", "Where La has a partly filled d or f shell, its levels are less sure, since its structures and spins come from semilocal functionals, and a hybrid too can misplace such a shell. At a charge of −1 the extra electrons spread widely from each of the search's usual starting structures that settled in PBEsol, whose conduction band lies too low. So four distorted starting structures were relaxed again at a k-point where that band lies 0.96 eV higher. The lowest structure that kept those electrons localised was relaxed in r²SCAN at the usual k-point, and kept them there too.", "These further numbers aren't settled. A state at a charge of 0 isn't counted, since a carrier is bound less than in r²SCAN with its self-interaction taken out. If it is counted, then by HSE06's own states, at +1, 0 and −1, (+1/0) lies 0.00 eV inside the conduction band.", "No starting structure put a second electron into the first one's distortion, so a state with two may lie lower than any here, which would deepen its level or add one.", "HSE06 often makes so wide a gap too narrow, by a few tenths of an eV or, in the widest, by over 2 eV, so levels may lie further from one edge or both than is given, and one just inside the true gap may be missed."], "on_the_method": {"known_error": "Twenty donors' levels were 0.13 eV from measured ones on average, but the eight deeper than 0.1 eV were 0.3 off and the worst 1.2."}}, "run_times": {"this_property": ["Our DFT code, r²SCAN single point (80 atoms, 3×3×3 k-mesh): 11 s on 16 vCPUs (AMD EPYC).", "Our DFT code, HSE06 single point (80 atoms, 2×2×2 k-mesh): 2.9 min on 32 vCPUs (AMD EPYC).", "Our DFT code, r²SCAN single point with band energies (80 atoms, 3×3×3 k-mesh, bands at 4 k-points): 12 s on 16 vCPUs (AMD EPYC).", "Our DFT code, r²SCAN DFPT Γ-point phonons, permittivity and Born charges with their ground state (80 atoms, 3×3×3 k-mesh, further k-points of its own for the field's response): 5.4 min on 16 vCPUs (AMD EPYC).", "pydefect, finite-size charge corrections, 17 runs: 2 to 3 s each on 4 vCPUs (AMD EPYC), summing to 40 s.", "Its runs, timed or not, include those on the perfect crystal, and the semilocal search for the defect's structures."]}}